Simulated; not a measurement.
{"formula": "Cs4Y2O4(O2)", "space_group": "C2/m", "property": "Bader charges", "method": {"name": "r²SCAN, with Bader's analysis of the density", "program": "our DFT code", "known_error": "In our tests on over 100 crystals, our DFT code's and VASP's mean charges of an element differed by 0.01 e in the median, and by about 0.3 e at most, in perchlorates, where our DFT code's match a calculation with all the electrons."}, "notes": ["Sites are numbered by element in the order of the structure's list, and are given only where an element's atoms differ by 0.05 e or more.", "A Bader charge is not an oxidation state: in a salt it's usually smaller, and in an alloy it also counts how the atoms share the space.", "Our own script averages the atoms' charges, and gives any maximum of the density on a bond between two like atoms of a non-metal or metalloid to those atoms.", "The remaining notes are on the crystal's structure and ground state.", "The gap in r²SCAN is typically 20 to 30% too narrow, by our tests."], "values": {"mean_charges_e": {"Cs": 0.79, "Y": 2.15, "O": -1.24}, "charges_of_unlike_sites_e": {"Cs1": 0.83, "Cs2": 0.79, "Cs3": 0.77, "O1": -0.81, "O2": -1.46}, "mean_basin_volumes_Å3": {"Cs": 32.7, "Y": 13.7, "O": 16.6}}, "structure": {"cell": {"a": 6.345, "b": 12.085, "c": 6.978, "beta": 105.41}, "sites": [["Cs", "2a", 0, 0, 0], ["Cs", "2d", 0, 0.5, 0.5], ["Cs", "4g", 0, 0.3387, 0], ["Y", "4h", 0, 0.1923, 0.5], ["O", "4i", 0.0619, 0, 0.6079], ["O", "8j", 0.2429, 0.2061, 0.3072]], "relaxed_in": "r²SCAN", "starting_structure": "a calculated one from the Alexandria database"}, "ground_state": {"method": "r²SCAN", "program": "our DFT code", "energy_above_hull_meV_per_atom": 72, "magnetic_order": "none"}, "run_times": {"this_property": ["Our DFT code, r²SCAN single point with Bader charges (12 atoms, 160 k-points): 12 s on 4 vCPUs (AMD EPYC)."]}}